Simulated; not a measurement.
{"formula": "RhTiRuSe4", "space_group": "Cm", "property": "magnetic moments under pressure", "method": {"name": "r²SCAN, from cells of slightly less and more volume with the shape and atoms relaxed, at 0 K", "program": "dft", "known_error": "In our tests of r²SCAN on three strongly magnetic metals, the net moment's fall with pressure was within 12% of the measured one in two of them, but three times too small in YFe₂, and in 29 crystals whose d ln m/d ln V was 1 or more, another meta-GGA found no magnetic order in half, and typically differed by a factor of two in the rest."}, "caution": "The crystal's structure or ground state is in some doubt; see the notes after the results.", "values": {"log_moment_slope_with_log_volume": 9.26, "hydrostatic_bulk_modulus_GPa": 100}, "structure": {"cell": {"a": 12.771, "b": 3.643, "c": 6.2, "beta": 116.24}, "sites": [["Rh", "2a", 0, 0, 0], ["Ti", "2a", 0.4778, 0, 0.3819], ["Ru", "2a", 0.7207, 0, 0.6901], ["Se", "2a", 0.0993, 0, 0.7175], ["Se", "2a", 0.3708, 0, 0.6807], ["Se", "2a", 0.6302, 0, 0.2445], ["Se", "2a", 0.8431, 0, 0.1349]], "relaxed_in": "r²SCAN", "starting_structure": "a calculated one from the Open Quantum Materials Database"}, "ground_state": {"method": "r²SCAN", "program": "dft", "energy_above_hull_meV_per_atom": 61, "magnetic_order": "ferromagnetic", "kind_of_order_is_decided_in_this_method": false}, "notes_on_the_results": {"notes": ["With 2% less and more volume (steps of 0.02 in ln V), and the shape and atoms relaxed, in the same magnetic order, the pressure changes by +2.13 and −1.88 GPa, which is a bulk modulus of 100 GPa. Each 1% of volume changes a by 0.40%, b by 0.31% and c by 0.38%, and the angles too.", "The integral of the spin density's size, which is 0.07 μB per atom, changes by −14.42% when squeezed and by +22.61% when stretched, so d ln m/d ln V is 9.26. The net moment changes by −0.056 and +0.088 μB per formula unit.", "The remaining notes are on the crystal's structure and ground state.", "The magnetic order is undecided, since the lowest states are too close to rank with confidence. DFT often gives a metal weak moments that the real one lacks, so this one's may not be real."]}, "run_times": {"this_property": ["r²SCAN relaxation in a fixed cell, 9 runs (7 atoms, 768 k-points, spin-polarised): from 43 s (3 steps) to 2.6 min (5 steps) on 16 vCPUs, summing to 12 min."]}}